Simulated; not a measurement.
{"series": "IrCl(CO)3* + AlH3* → Ir(CO)3* + AlH3Cl*, on the clean faces of conductors", "what_changes": "the face", "about": "These values are gathered from the members' own records, and the series may have further members that aren't given here. A pair of members is compared in the methods that have both. The methods disagree on it if two put it in opposite orders, each by more than any stated margin, and it's otherwise too close to tell if one is within that margin. Signs are counted likewise. A percentage is null where the mean size is within the margin. Agreement between methods doesn't show that they're right.", "quantities": [{"quantity": "the reaction's energy, in eV", "methods_and_checks": ["Plane-wave PAW DFT. rev-vdW-DF2 made the structures and vibrations, from starts that learned potentials proposed, and r²SCAN+rVV10, optB88-vdW and RPBE are single points on those structures. optB88-vdW is close kin to rev-vdW-DF2, so their agreement shows little, and RPBE has no dispersion, so it binds large fragments too weakly. A star marks what is adsorbed. Each fragment is alone in its cell on a clean face, where a film that grows is crowded and rough. Energies are electronic, with no zero-point energy unless they say so. Against 9 binding energies of H, O and small molecules on Ru, Rh and Ir, derived from measurements, the mean absolute error was 0.33 eV (29% of the mean size) in rev-vdW-DF2, 0.49 (43%) in r²SCAN+rVV10, 0.33 (29%) in optB88-vdW and 0.29 (25%) in RPBE. In rev-vdW-DF2, all of them were too strong. RPBE's error is mostly that of NH₃ and two alkanes, which it binds too weakly or not at all. In rev-vdW-DF2, 7 differences between them of over 0.2 eV (0.61 on average) were 25% off, and 100% had the right sign. So rev-vdW-DF2 missed our pass mark (0.2 eV and 25%, with differences under 50% off and 85% right in sign). Trends between faces are barely tested. No measured case had a halogen, a precursor or a large ligand, or was on Mo or a compound. In all 26 whole reactions that were checked against tabulated enthalpies (of metal halides, carbonyls and RuO₄), all four methods put the way from the gaseous precursor to the film too far uphill, by a mean 1.6 to 1.9 eV a molecule (47% to 57% of the mean size). Their spread doesn't show this error, and how it's shared among the steps is unknown."], "members": [{"member": "Ir(111)", "note": "AlH3Cl* is 1.03 eV higher in rev-vdW-DF2 in the lowest pose found with no bond past the usual limit.", "rev-vdW-DF2": -1.19, "r²SCAN+rVV10": -1.24, "optB88-vdW": -1.19, "RPBE": -1.72}, {"member": "IrAl(110)", "rev-vdW-DF2": -1.01, "r²SCAN+rVV10": -0.93, "optB88-vdW": -1.11, "RPBE": -1.29}]}, {"quantity": "the barrier, as the rise from the reactants to the highest of them, the top and the products, in eV"}]}